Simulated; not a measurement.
{"formula": "EuIrGe3", "space_group": "I4mm", "property": "the elastic constants, and the bulk, shear and Young's moduli, in a hybrid", "method": {"name": "small strains in a hybrid, starting from the crystal as relaxed in PBE0", "program": "dft", "run_in": "PBE0", "in_general": "The crystal is strained slightly along each independent direction, in the hybrid that relaxed it and its own magnetic order. Each cell's atoms are relaxed on a coarse k-mesh, and r²SCAN's change of stress on a fine one corrects for that, except in a magnetic or correlated insulator, or where a strain nearly closes r²SCAN's gap. The moduli are Hill's means at 0 K. The DFT code relaxes the crystal and each strained cell's atoms, and gives the stresses. Our own scripts combine them and fit the constants.", "caveats": ["The DFT code strained the relaxed crystal in PBE0. Its largest moment is 6.89 μB. Its stresses are corrected for a coarse k-mesh by runs of r²SCAN.", "Those differ slightly, which adds to the error of any difference between the runs, and can by itself fail a check."]}, "caution": "Some of these results are doubtful; see the notes after them.", "values": {"bulk_modulus_in_GPa": 99, "shear_modulus_in_GPa": 47, "Young's_modulus_in_GPa": 121}, "structure": {"cell": {"a": 4.445, "c": 10.034}, "sites": [["Eu", "2a", 0, 0, 0], ["Ir", "2a", 0, 0, 0.3479], ["Ge", "2a", 0, 0, 0.585], ["Ge", "4b", 0, 0.5, 0.2451]], "relaxed_in": "PBE0", "starting_structure": "a calculated one from the Materials Project"}, "notes_on_the_results": {"notes": ["The DFT code strained the relaxed crystal in PBE0. Its largest moment is 6.89 μB. Its stresses are corrected for a coarse k-mesh by runs of r²SCAN. r²SCAN has next to no gap there, so a second coarse mesh checks that correction. With unscreened exchange a metal's shear constants may be further off.", "Elastic constants in GPa (atoms relaxed under strains of about 2%, x along a and y in the plane of a and b): C₁₁ = 174, C₁₂ = 43.5, C₁₃ = 70.2, C₃₃ = 175, C₄₄ = 40.6, C₆₆ = 44.5.", "A polycrystal, by Hill's mean: bulk modulus 98.5 GPa, shear modulus 46.9 GPa, Young's modulus 121 GPa, Poisson's ratio 0.29.", "With 243 k-points on the coarse mesh in place of 147, the bulk and shear moduli are 98.9 and 50.4 GPa, and single strains' stiffnesses move by up to 12%.", "Held at PBE0's lattice and not its own, and with its atoms relaxed, r²SCAN gives a bulk modulus of 98.9 GPa and a shear modulus of 46.6 GPa."], "on_the_method": {"caveats": ["r²SCAN has next to no gap there, so a second coarse mesh checks that correction. With unscreened exchange a metal's shear constants may be further off.", "With 243 k-points on the coarse mesh in place of 147, the bulk and shear moduli are 98.9 and 50.4 GPa, and single strains' stiffnesses move by up to 12%."]}}, "run_times": {"this_calculation": ["r²SCAN relaxation in a fixed cell for the elastic constants, 5 runs (5 atoms, 15×15×15 k-mesh, spin-polarised): from 2.2 min (4 steps) to 7.5 min (5 steps) on 16 vCPUs, summing to 27 min.", "PBE0 relaxation in a fixed cell for the elastic constants, 5 runs (5 atoms, 147 k-points, spin-polarised): from 6.2 min to 5.0 h (both of those: 5 steps) on 16 vCPUs (AMD EPYC), summing to 7.7 h.", "r²SCAN single point for the elastic constants, 9 runs (5 atoms, spin-polarised): from 11 s (147 k-points) to 23 s (243 k-points) on 4 vCPUs (Intel Xeon), summing to 2.7 min.", "r²SCAN single point for the elastic constants, 5 runs (5 atoms, 15×15×15 k-mesh, spin-polarised): 43 s to 3.9 min each on 16 vCPUs, summing to 12 min.", "PBE0 single point for the elastic constants, 4 runs (5 atoms, 243 k-points, spin-polarised): 2.3 to 7.2 min each on 16 vCPUs, summing to 17 min.", "Together these used 138 vCPU-hours."]}}